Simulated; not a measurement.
{"fragment": "AlCl4", "formula": "AlCl4", "face": "IrAl(110)", "about": "Part of a network of reactions for the thermal atomic layer deposition of IrAl on itself. The slab was cut from the crystal at rev-vdW-DF2's lattice (a = 3.006 Å), and is 6.5 Å thick, with its lowest 50% of atoms held and Al and Ir outermost. In rev-vdW-DF2 it had the lowest surface energy, by only 1 to 3%, of 8 endings of 5 low-index faces that aren't polar, each in its smallest cell, at chemical potentials midway between those of the film's equilibria with its two neighbouring solids. In rev-vdW-DF2's tests of this slab with Cl, CO and an adatom, a finer k-mesh than the energies' moved an energy of adsorption by up to 0.04 eV (2.2%), a wider cell (where the site was the same) by 0.02 eV (1.0%), and more held layers by 0.08 eV (4.1%), where the percentages are of those energies' mean size.", "method": "Plane-wave PAW DFT. rev-vdW-DF2 made the structures and vibrations, from starts that learned potentials proposed, and r²SCAN+rVV10, optB88-vdW and RPBE are single points on those structures. optB88-vdW is close kin to rev-vdW-DF2, so their agreement shows little, and RPBE has no dispersion, so it binds large fragments too weakly. A star marks what is adsorbed. Each fragment is alone in its cell on a clean face, where a film that grows is crowded and rough. Energies are electronic, with no zero-point energy unless they say so. The slab is Al32Ir32, with its lowest 32 atoms held, in a cell of 1.02 nm² by 25 Å, with a dipole correction. Its k-mesh is 2×2 shifted for structures and 3×3 for energies, which are extrapolated from a Gaussian smearing of 0.2 eV. Each energy had a search for lower electronic states. rev-vdW-DF2's also tested for a magnet, and the other methods have spin only where it found one. Free molecules and solids were relaxed in rev-vdW-DF2 too, in cells and meshes of their own, and each method has one cutoff for them and the slab. Atoms count as bonded within 1.22 times the sum of their covalent radii plus 0.1 Å, and hollows of different stacking aren't told apart. Wavenumbers are with the slab held still, so by the reduced mass the stretch of a bond to one of its atoms is too low, by up to about half where that atom is much the lighter.", "search": "The learned potential PET-MAD relaxed 112 starts, which were made by docking it at random sites. It then tried 96 changes to the lowest. Another learned potential relaxed 144 more starts. DFT relaxed 5 of the proposed structures.", "known_errors": ["Against 9 binding energies of H, O and small molecules on Ru, Rh and Ir, derived from measurements, the mean absolute error was 0.33 eV (29% of the mean size) in rev-vdW-DF2, 0.49 (43%) in r²SCAN+rVV10, 0.33 (29%) in optB88-vdW and 0.29 (25%) in RPBE. In rev-vdW-DF2, all of them were too strong. RPBE's error is mostly that of NH₃ and two alkanes, which it binds too weakly or not at all. In rev-vdW-DF2, 7 differences between them of over 0.2 eV (0.61 on average) were 25% off, and 100% had the right sign. So rev-vdW-DF2 missed our pass mark (0.2 eV and 25%, with differences under 50% off and 85% right in sign). Trends between faces are barely tested. No measured case had a halogen, a precursor or a large ligand, or was on Mo or a compound.", "In all 26 whole reactions that were checked against tabulated enthalpies (of metal halides, carbonyls and RuO₄), all four methods put the way from the gaseous precursor to the film too far uphill, by a mean 1.6 to 1.9 eV a molecule (47% to 57% of the mean size). Their spread doesn't show this error, and how it's shared among the steps is unknown.", "A random 75 early fragments were searched again, about three times as hard and from another seed. In rev-vdW-DF2 that found a state over 0.1 eV lower (3% of a mean formation energy) in 6 of them, by at most 0.8 eV. The larger ones among them had had about 50 to 65 starts on PET-MAD, where later ones have 112."], "first_starts_that_became_something_else_on_PET-MAD": {"AlCl3* + Cl*": 55, "AlCl2* + 2 Cl*": 32}, "formation_energy_eV": {"reaction": "Al(solid) + 4 HCl(g) → AlCl4* + 2 H2(g)", "rev-vdW-DF2": -5.55, "r²SCAN+rVV10": -5.99, "optB88-vdW": -5.93, "RPBE": -4.08, "range": "1.91 eV, 35% of their mean size (0.44 eV without RPBE)", "signs": "agree"}, "in_rev-vdW-DF2": {"bonded": "Cl to 1 Ir (×2); Cl to 1 Al", "bonds_to_the_slab_Å": {"Cl2–Ir(s)": [2.56], "Cl3–Al(s)": [2.67], "Cl5–Ir(s)": [2.56]}, "own_bonds_Å": {"Al1–Cl2": 2.2, "Al1–Cl3": 2.16, "Al1–Cl4": 2.09, "Al1–Cl5": 2.2}, "bader_charge_e": -0.62, "bader_charges_e": {"Al1": 2.38, "Cl2": -0.7, "Cl3": -0.82, "Cl4": -0.78, "Cl5": -0.7}, "work_function_eV": {"clean": 5.22, "with_it": 5.58}, "d_band_centre_of_the_bonded_atoms_when_clean_eV": -1.69, "largest_move_of_a_slab_atom_Å": 0.11, "wavenumbers_cm-1": "39 46 50 71 76 100 132 142 165 194 196 326 417 442 560", "poses_and_their_eV_above_it_on_the_structures_mesh": [["Cl to 1 Ir (×2); Cl to 1 Al", 0.0], ["Cl to 1 Al; Cl to 1 Ir (×2)", 0.0], ["Cl to 1 Al (×2); Cl to 1 Ir", 0.14]], "structure_Å": "Al1 0.00 0.00 3.35; Cl2 -1.74 -0.93 2.37; Cl3 1.69 -1.20 2.73; Cl4 -0.30 0.21 5.40; Cl5 0.29 1.95 2.37; Ir(s) -1.28 -0.96 -0.15; Al(s) 1.35 -0.96 0.09; Ir(s) 0.48 1.52 -0.15"}, "run_times": ["a search for a fragment's poses with the learned potential PET-MAD (69 atoms): 353 s on 16 vCPUs (Intel Xeon).", "relaxations with a learned potential, and not DFT (69 atoms): 16 s on one shared H100.", "rev-vdW-DF2 relaxation of a slab, 6 runs (64 to 69 atoms): 18 to 248 s each on 16 vCPUs (AMD EPYC, Intel Xeon).", "rev-vdW-DF2 single point on a slab, with a search for lower electronic states, 3 runs (64 to 69 atoms): 13 to 169 s each on 16 vCPUs (AMD EPYC).", "r²SCAN+rVV10 single point on a slab, with a search for lower electronic states, 2 runs (64 to 69 atoms): 79 to 87 s each on 16 vCPUs (AMD EPYC).", "optB88-vdW single point on a slab, with a search for lower electronic states, 2 runs (64 to 69 atoms): 30 to 50 s each on 16 vCPUs (AMD EPYC, Intel Xeon).", "RPBE single point on a slab, with a search for lower electronic states, 2 runs (64 to 69 atoms): 19 to 25 s each on 16 vCPUs (AMD EPYC).", "rev-vdW-DF2 force constants of an adsorbate by finite differences in the DFT code (69 atoms): 435 s on 16 vCPUs (AMD EPYC)."]}